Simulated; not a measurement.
{"formula": "Mg2Pb", "space_group": "Fm-3m", "property": "an insulator's quasiparticle gap, as photoemission measures it", "method": {"name": "a repeat of G₀W₀, starting from the crystal as relaxed in r²SCAN", "program": "VASP 6.6.1", "settings": {"start": "r²SCAN"}, "as_run": ["G₀W₀ was repeated only on a coarser k-mesh and with the smaller bases, with no estimate of the repeat's own error. The corrections for finer meshes and for the largest basis are our DFT code's in both results, and are unchecked."], "by_quantity": ["band gap, least direct gap: G₀W₀ from r²SCAN"], "the_first_calculation_in_general": "One step of many-body perturbation theory corrects a starting functional's band edges for screened exchange and correlation. Excitons, phonons and spin–orbit coupling, which usually lower absorption edges, are left out. Started from r²SCAN it averaged 0.1 eV above 24 simple solids' measured gaps, and started from HSE06 0.3, scattering by 0.2. From r²SCAN, shallow filled d levels left gaps too narrow, by 1.4 eV in CuCl and 0.5 in ZnO, probably partly because our basis is incomplete. Our DFT code calculates the quasiparticle levels. Our own scripts extrapolate them in plane waves and k-points, interpolate the corrections onto the crystal's denser bands, and for heavy atoms may estimate spin–orbit coupling from its effect in r²SCAN."}, "notes": ["VASP repeated G₀W₀ from r²SCAN on the ground state's structure, with its own PAW files, on 64 k-points. VASP also repeated the runs that extrapolate the basis, up to a cutoff of 260 eV in the screening, on a coarse mesh. The corrections for finer meshes and higher cutoffs are our DFT code's."], "caution": "Some of these results are doubtful; see the notes after them.", "structure": {"cell": {"a": 6.828}, "sites": [["Mg", "8c", 0.25, 0.25, 0.25], ["Pb", "4a", 0, 0, 0]], "relaxed_in": "r²SCAN", "starting_structure": "a measured one from the Crystallography Open Database"}, "values": {"band_gap_by_G₀W₀_from_r²SCAN_in_eV": 0.44, "least_direct_gap_by_G₀W₀_from_r²SCAN_in_eV": 0.77, "excess_of_the_least_direct_gap_over_the_band_gap_by_G₀W₀_from_r²SCAN_in_eV": 0.32}, "notes_on_the_results": {"notes": ["Band gap by G₀W₀: 0.44 eV with VASP's runs in place of those of our DFT code, against 0.42 from our DFT code alone. The least direct gap is 0.77 eV, against 0.72.", "G₀W₀ was repeated only on a coarser k-mesh and with the smaller bases, with no estimate of the repeat's own error. The corrections for finer meshes and for the largest basis are our DFT code's in both results, and are unchecked."]}, "run_times": {"this_calculation": ["VASP, G₀W₀@r²SCAN quasiparticle energies with their ground state, 4 runs (3 atoms): from 45 s (2×2×2 k-mesh, 208 bands, 100 eV screening cutoff) to 2.5 min (2×2×2 k-mesh, 784 bands, 260 eV screening cutoff) on 16 vCPUs (AMD EPYC), summing to 6.5 min."]}}